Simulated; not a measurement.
{"material": "amorphous Ga₀.₇La₀.₃O₁.₅ on Si", "family": "amorphous insulators on silicon, germanium and other cubic channels", "design": {"channel": "Si", "host": "Ga", "guest": "La", "share": 0.3, "nitrogen": 0}, "what": "one cell of amorphous Ga₀.₇La₀.₃O₁.₅", "formula": "Ga31La13O66", "method": "Quenched from the melt with the learned potential PET-MAD, which also gave the vibrations, and relaxed with its cell in r²SCAN (our DFT code). The gap with vibrations is from one snapshot, so its difference from the gap at rest is noisy. A gap is at Γ. It passes over one filled level for every 20 anions, and up to as many empty ones that are spread over fewer than ten atoms. The optical permittivity is from r²SCAN in VASP.", "check_against_measurements": {"summary": "This method failed its check, against internal photoemission from one group on 12 channels and photoemission from seven groups on silicon. Between channels, a change in the insulator's conduction edge over the channel's valence edge was 0.68 eV off (root mean square), where 0.5 was allowed and predicting no change gives 0.70. A change of insulator was 0.69 eV off for electrons, against 0.64, and 0.87 for holes, against 0.92. Without silica, both were about twice as far off as predicting no change. Against internal photoemission, the conduction edges of insulators other than silica lay 0.5 eV too low on silicon, on average, and 0.5 eV too high on germanium. Barriers for holes were 0.7 eV too high on average, and Al₂O₃'s and HfO₂'s on silicon 0.9 to 2.3 eV too high. Nine of the alloy channels weren't compared, SiGe among them. The channel's gap, which the barrier for electrons subtracts, is unchecked, as are the density, the permittivity and the bonds.", "properties": {}}, "caveats": ["By our own rule, a cell is partly crystallised if its cations' strongest Bragg peak is over half a perfect crystal's. Glassy ones have 0.15 to 0.4 of it, and some lie between.", "The hybrid's gaps of these glasses can miss those of real films by about 2 eV either way. Silica's is 9.9 eV against a measured 8.9 (Afanas'ev and Stesmans, 2000)."], "quench_ps": 14.1, "partly_crystallised": false, "density_g_cm3": 5.186, "optical_permittivity_zz": 3.49, "gap_ev": {"r2scan": 3.137, "hse06": 4.173, "dielectric_dependent_pbe0": 5.236, "dielectric_dependent_pbe0_with_vibrations": 4.715}, "cations": {"Ga": {"anions_around": 4.129, "median_bond_angstrom": 1.85}, "La": {"anions_around": 6.538, "median_bond_angstrom": 2.496}}, "largest_force_left_ev_angstrom": 0.057, "structure_from_learned_potential": {"lattice_angstrom": [[11.712, 0.0, 0.0], [0.0, 11.712, 0.0], [0.0, 0.0, 11.712]], "sites_fractional": [["Ga", 0.5986, 0.0051, 0.0541], ["O", 0.5773, 0.4767, 0.8388], ["O", 0.0986, 0.7272, 0.5039], ["Ga", 0.9937, 0.8173, 0.5769], ["O", 0.8694, 0.5093, 0.5127], ["O", 0.8542, 0.9853, 0.3207], ["O", 0.6025, 0.4501, 0.3544], ["La", 0.5444, 0.7139, 0.5224], ["O", 0.6662, 0.5919, 0.6353], ["O", 0.0357, 0.5903, 0.1506], ["O", 0.1147, 0.3939, 0.2498], ["O", 0.8752, 0.3049, 0.3538], ["O", 0.2516, 0.0571, 0.1349], ["O", 0.4636, 0.6686, 0.7173], ["La", 0.0583, 0.2902, 0.426], ["Ga", 0.8552, 0.073, 0.5969], ["La", 0.5714, 0.0746, 0.5771], ["O", 0.7972, 0.3861, 0.7179], ["Ga", 0.1168, 0.0227, 0.6914], ["Ga", 0.724, 0.8508, 0.9153], ["O", 0.5062, 0.8912, 0.603], ["Ga", 0.6511, 0.3606, 0.763], ["Ga", 0.7871, 0.8809, 0.418], ["O", 0.4526, 0.6566, 0.3552], ["La", 0.0911, 0.5542, 0.9313], ["O", 0.8727, 0.1583, 0.8873], ["O", 0.8334, 0.5313, 0.2425], ["O", 0.0486, 0.7551, 0.9708], ["O", 0.7477, 0.9804, 0.53], ["Ga", 0.9978, 0.8376, 0.8482], ["Ga", 0.376, 0.9604, 0.139], ["O", 0.3396, 0.8635, 0.8005], ["O", 0.0754, 0.1748, 0.99], ["O", 0.7053, 0.7246, 0.8312], ["Ga", 0.3664, 0.7105, 0.8331], ["Ga", 0.9414, 0.919, 0.2097], ["O", 0.3489, 0.3455, 0.7437], ["La", 0.8555, 0.5849, 0.6914], ["O", 0.5785, 0.3118, 0.6285], ["O", 0.642, 0.2529, 0.8813], ["O", 0.0361, 0.1807, 0.2274], ["Ga", 0.9691, 0.0542, 0.9535], ["Ga", 0.6263, 0.2908, 0.0354], ["O", 0.8725, 0.5892, 0.9894], ["O", 0.9177, 0.0209, 0.0968], ["Ga", 0.2257, 0.1507, 0.0081], ["Ga", 0.0805, 0.2958, 0.1247], ["Ga", 0.7026, 0.7655, 0.1966], ["La", 0.8184, 0.1671, 0.2322], ["O", 0.8691, 0.7781, 0.1861], ["Ga", 0.7282, 0.1201, 0.8484], ["O", 0.4257, 0.0805, 0.7203], ["O", 0.9937, 0.7487, 0.7209], ["Ga", 0.3537, 0.8751, 0.6374], ["Ga", 0.3331, 0.1523, 0.4198], ["Ga", 0.5315, 0.1151, 0.305], ["O", 0.0259, 0.4744, 0.7643], ["Ga", 0.3716, 0.3241, 0.1762], ["O", 0.3317, 0.7445, 0.5484], ["O", 0.2567, 0.5359, 0.0606], ["O", 0.9825, 0.3798, 0.0349], ["O", 0.5169, 0.0057, 0.1957], ["O", 0.7375, 0.1227, 0.6942], ["O", 0.4415, 0.0405, 0.4169], ["O", 0.4079, 0.2211, 0.2888], ["O", 0.8675, 0.9088, 0.8959], ["O", 0.9831, 0.9743, 0.6135], ["O", 0.4006, 0.4838, 0.5223], ["O", 0.224, 0.954, 0.6026], ["O", 0.447, 0.9688, 0.9969], ["O", 0.6462, 0.9944, 0.8954], ["O", 0.1878, 0.1191, 0.3877], ["Ga", 0.4515, 0.501, 0.3739], ["O", 0.2014, 0.6388, 0.308], ["La", 0.3885, 0.4568, 0.9126], ["La", 0.2424, 0.8089, 0.38], ["La", 0.9835, 0.5951, 0.3773], ["O", 0.1486, 0.1769, 0.6986], ["O", 0.6574, 0.1713, 0.3715], ["La", 0.4149, 0.6562, 0.1528], ["La", 0.9713, 0.2898, 0.7643], ["O", 0.3627, 0.4612, 0.2501], ["O", 0.6728, 0.8031, 0.3453], ["O", 0.3514, 0.2296, 0.5537], ["O", 0.8752, 0.7693, 0.4855], ["O", 0.1077, 0.4697, 0.4899], ["O", 0.2496, 0.6044, 0.8107], ["O", 0.4439, 0.651, 0.9538], ["Ga", 0.1806, 0.5278, 0.201], ["Ga", 0.3056, 0.1914, 0.7205], ["O", 0.4808, 0.3438, 0.062], ["O", 0.6244, 0.6325, 0.1643], ["La", 0.2166, 0.5809, 0.6011], ["O", 0.7258, 0.387, 0.1141], ["Ga", 0.6808, 0.5, 0.2283], ["O", 0.2457, 0.2915, 0.0816], ["Ga", 0.8755, 0.4742, 0.0994], ["Ga", 0.1374, 0.0638, 0.2494], ["La", 0.75, 0.3599, 0.4925], ["Ga", 0.5992, 0.623, 0.7784], ["O", 0.3357, 0.8275, 0.197], ["O", 0.9228, 0.2125, 0.5734], ["O", 0.0883, 0.9161, 0.2642], ["O", 0.6717, 0.8602, 0.0705], ["Ga", 0.4307, 0.3578, 0.6064], ["O", 0.305, 0.129, 0.8817], ["O", 0.6614, 0.1475, 0.0923], ["Ga", 0.947, 0.6975, 0.0769], ["Ga", 0.3987, 0.0024, 0.8536], ["O", 0.0732, 0.9793, 0.8424]]}, "structure_after_r2scan": {"lattice_angstrom": [[11.976, -0.167, -0.056], [-0.167, 11.758, -0.09], [-0.056, -0.09, 11.425]], "sites_fractional": [["Ga", 0.5931, 0.0046, 0.0544], ["O", 0.5744, 0.4751, 0.8412], ["O", 0.0972, 0.7221, 0.5038], ["Ga", 0.9909, 0.8107, 0.5732], ["O", 0.8639, 0.5093, 0.5233], ["O", 0.8542, 0.9878, 0.3221], ["O", 0.6193, 0.4379, 0.3512], ["La", 0.5536, 0.7223, 0.5255], ["O", 0.6653, 0.5937, 0.6379], ["O", 0.0443, 0.6148, 0.1671], ["O", 0.1157, 0.4017, 0.2519], ["O", 0.8826, 0.3093, 0.3535], ["O", 0.2469, 0.0544, 0.1293], ["O", 0.4645, 0.6673, 0.7167], ["La", 0.0642, 0.2844, 0.4298], ["Ga", 0.859, 0.066, 0.5963], ["La", 0.5795, 0.0713, 0.5869], ["O", 0.7916, 0.3821, 0.7261], ["Ga", 0.1155, 0.0228, 0.6869], ["Ga", 0.7207, 0.8559, 0.9144], ["O", 0.5071, 0.8949, 0.6136], ["Ga", 0.6462, 0.3588, 0.7659], ["Ga", 0.7889, 0.8788, 0.4158], ["O", 0.4834, 0.6437, 0.3593], ["La", 0.0972, 0.57, 0.9269], ["O", 0.8673, 0.1668, 0.9034], ["O", 0.8372, 0.5327, 0.2282], ["O", 0.0354, 0.7615, 0.9732], ["O", 0.749, 0.9666, 0.5396], ["Ga", 0.9863, 0.8426, 0.849], ["Ga", 0.3723, 0.9652, 0.1385], ["O", 0.3375, 0.8619, 0.7978], ["O", 0.0755, 0.1812, 0.9842], ["O", 0.7036, 0.7216, 0.8395], ["Ga", 0.3672, 0.7113, 0.831], ["Ga", 0.9352, 0.9179, 0.2074], ["O", 0.3541, 0.3435, 0.7509], ["La", 0.8481, 0.5809, 0.7121], ["O", 0.5754, 0.3052, 0.6274], ["O", 0.6372, 0.2456, 0.8777], ["O", 0.0406, 0.1851, 0.2276], ["Ga", 0.9664, 0.0599, 0.952], ["Ga", 0.6208, 0.283, 0.0344], ["O", 0.8788, 0.5825, 0.9806], ["O", 0.92, 0.0248, 0.0979], ["Ga", 0.2212, 0.1524, 0.0055], ["Ga", 0.0841, 0.302, 0.124], ["Ga", 0.6977, 0.7639, 0.1919], ["La", 0.8213, 0.1659, 0.2323], ["O", 0.8585, 0.7804, 0.1773], ["Ga", 0.7302, 0.1209, 0.8516], ["O", 0.4168, 0.0816, 0.7119], ["O", 0.9798, 0.7486, 0.721], ["Ga", 0.3544, 0.8829, 0.6327], ["Ga", 0.3347, 0.1504, 0.4207], ["Ga", 0.5345, 0.1176, 0.311], ["O", 0.0166, 0.4725, 0.775], ["Ga", 0.3758, 0.3192, 0.1762], ["O", 0.3368, 0.7556, 0.5344], ["O", 0.2517, 0.5379, 0.0626], ["O", 0.9884, 0.3851, 0.0331], ["O", 0.5127, 0.0083, 0.1985], ["O", 0.7492, 0.1262, 0.6944], ["O", 0.4453, 0.0476, 0.4277], ["O", 0.4131, 0.2196, 0.2916], ["O", 0.8601, 0.9178, 0.8885], ["O", 0.985, 0.9699, 0.606], ["O", 0.4103, 0.4765, 0.5196], ["O", 0.2216, 0.9522, 0.5998], ["O", 0.4437, 0.9754, 0.9945], ["O", 0.6444, 0.9953, 0.8923], ["O", 0.1928, 0.1121, 0.3841], ["Ga", 0.4747, 0.4898, 0.374], ["O", 0.2344, 0.6374, 0.3151], ["La", 0.3882, 0.4586, 0.92], ["La", 0.2247, 0.8222, 0.3794], ["La", 0.9746, 0.581, 0.384], ["O", 0.145, 0.1775, 0.6951], ["O", 0.6637, 0.1671, 0.3786], ["La", 0.4111, 0.6602, 0.1687], ["La", 0.9689, 0.2895, 0.772], ["O", 0.3859, 0.4584, 0.2448], ["O", 0.6704, 0.8062, 0.3432], ["O", 0.3349, 0.2385, 0.5524], ["O", 0.8811, 0.7676, 0.4678], ["O", 0.1067, 0.465, 0.4928], ["O", 0.2501, 0.6062, 0.7995], ["O", 0.4371, 0.6543, 0.959], ["Ga", 0.1764, 0.5381, 0.2051], ["Ga", 0.3, 0.1922, 0.7175], ["O", 0.4782, 0.3288, 0.0548], ["O", 0.625, 0.6275, 0.1583], ["La", 0.2355, 0.5827, 0.5792], ["O", 0.724, 0.3846, 0.104], ["Ga", 0.6858, 0.5005, 0.2226], ["O", 0.247, 0.2912, 0.0845], ["Ga", 0.8679, 0.4628, 0.0835], ["Ga", 0.1333, 0.0646, 0.2425], ["La", 0.7553, 0.3497, 0.4982], ["Ga", 0.5954, 0.6215, 0.781], ["O", 0.3342, 0.8352, 0.2054], ["O", 0.9259, 0.2066, 0.5719], ["O", 0.0799, 0.9182, 0.2604], ["O", 0.6654, 0.8639, 0.0709], ["Ga", 0.4319, 0.354, 0.6095], ["O", 0.2966, 0.1251, 0.8768], ["O", 0.6612, 0.1456, 0.0958], ["Ga", 0.9421, 0.6915, 0.0819], ["Ga", 0.3913, 0.0051, 0.8493], ["O", 0.0655, 0.9826, 0.8405]]}, "run_times": ["r²SCAN and HSE06 on the channel's crystal in our DFT code (8 atoms): 26 s on 16 vCPUs (Intel Xeon).", "melt, quench and vibrations of the glass with PET-MAD, 6 runs (110 atoms): 2,266 to 2,457 s each on 4 vCPUs (AMD EPYC).", "r²SCAN relaxation of the glass in our DFT code, 6 runs (110 atoms): 172 to 294 s each on 16 vCPUs (AMD EPYC, Intel Xeon).", "levels of the glass in our DFT code, once with HSE06 and twice with dielectric-dependent PBE0, 6 runs (110 atoms): 344 to 837 s each on 16 vCPUs (AMD EPYC, Intel Xeon).", "melt and quench of the insulator on the channel with PET-MAD, 10 runs (229 atoms): 842 to 1,359 s each on 16 vCPUs (AMD EPYC).", "r²SCAN relaxation of the stack in our DFT code, 10 runs (229 atoms): 112 to 418 s each on 16 vCPUs (AMD EPYC, Intel Xeon)."]}